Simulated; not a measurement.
{"subject": "3C-SiC with Ti on 6.25% of the C sites (3.0×10²¹ cm⁻³)", "series": ["Dopants on 6.25% of the C sites of 3C-SiC (3.0×10²¹ cm⁻³)", "Ti on C in 3C-SiC"], "host": {"name": "3C-SiC", "space_group": "F-43m", "conventional_vectors_ang": {"a": [4.357, 0.0, 0.0], "b": [0.0, 0.0, 4.357], "c": [0.0, -4.357, 0.0]}, "about": "Its lattice was relaxed beforehand in our DFT code, with r²SCAN.", "conduction_edge_at": "X", "valence_edge_at": "Γ"}, "cell": {"about": "One neutral dopant in a periodic cell with the undoped lattice, so the dopants form an ordered array, all of them substitutional, with no pairs, clusters or compensating defects. It doesn't show whether so much can be dissolved, or how much of it would be active in a real sample. In particular, one neutral dopant can't form a negative DX centre by taking another's electron.", "formula": "Si16C15Ti", "nearest_dopants_apart_ang": 7.5, "vectors_ang": [[-4.357, 4.357, 4.357], [4.357, -4.357, 4.357], [4.357, 4.357, -4.357]]}, "structure": {"method": "r²SCAN in VASP 6.6.1 (our patched build), on a k-mesh of 4×4×4, shifted off Γ, with our own optimiser. PBEsol first relaxed 6 starts with no symmetry in a cell of 64 atoms: the dopant on its site, with its neighbours moved out or in, with a bond broken in either of two ways, and shaken. r²SCAN then relaxed the lowest few there, each with the symmetry that it nearly had, and the best once more with no symmetry and a bond stretched. The lowest, and up to three others that might be lower at this concentration, were then relaxed in this cell. A form with less symmetry is taken only if it's lower by about 0.03 eV. In r²SCAN, a dopant whose valence differs from the replaced atom's began with a moment, and unless one is given lost it, or was lower without it. A hybrid's own relaxation, which wasn't run, might trap a carrier that this leaves free.", "site": "C site, beside 4 Si", "point_group": "3m", "keeps_the_site's_symmetry": false, "dopant's_move_ang": 1.1, "bonds_ang": ["Si 2.241", "Si 2.241", "Si 2.241", "C 2.300", "C 2.300", "C 2.300", "Si 2.711"], "the_replaced_atom's_bonds_ang": ["Si 1.887", "Si 1.887", "Si 1.887", "Si 1.887"], "atoms_near_the_dopant_ang": ["Ti 0.000 0.000 0.000", "Si -0.620 0.620 2.062", "Si -0.620 -2.062 -0.620", "Si 2.062 0.620 -0.620", "C 0.641 1.562 -1.562", "C -1.562 1.562 0.641", "C -1.562 -0.641 -1.562", "Si 1.565 -1.565 1.565", "Si -0.476 2.673 -0.476", "Si -0.476 0.476 -2.673", "Si -2.673 0.476 -0.476", "C -1.611 -0.668 2.895", "C 2.895 1.611 0.668", "C 0.668 1.611 2.896", "C 0.668 -2.895 -1.610", "C 2.895 -0.668 -1.610", "C -1.611 -2.895 0.668", "Si 1.723 2.630 1.723", "Si 1.723 -1.723 -2.630", "Si -2.630 -1.723 1.723"]}, "lattice_strain": {"method": "r²SCAN in VASP 6.6.1 (our patched build): the doped cell's stress, less the undoped cell's and corrected for the plane waves' cutoff and the forces left on its atoms, over the host's stiffness. This is the strain that would free the cell, to first order, averaged over the dopant's orientations. It includes the free carriers' own effect. The bands below are at the undoped lattice, and the gap's further change is the undoped host's under this strain, in r²SCAN.", "known_error": "Against measured lattices, for 17 dopants in Si, Ge, diamond, GaAs, GaSb and two oxides, the median error in the strain over the dopants' density was 0.25 Å³, or 9%, with every sign right, which passed our check. In those oxides, Nb's in SrTiO₃ was 1% too large, and Sn's in In₂O₃ 37% too small. It has no layered host.", "mean_linear_strain_percent": 1.355, "linear_strain_over_the_dopants'_density_ang3": 4.48, "gap's_further_change_eV": 0.026}, "bands": {"method": "Each method is a self-consistent run in VASP 6.6.1 (our patched build) on the structure above, with a Gaussian smearing of 0.08 eV and no spin–orbit coupling. Our own script unfolds its orbitals by projecting them on the host's Bloch states. A doped cell's band edge is where most of the weight of the host's edge state has gone, so the dopant's own states may lie in the gap beyond it. Where the dopant splits degenerate states, an edge or valley is the mean of those that fold onto one k-point of the cell. Changes are from the same cell with no dopant, and an edge's own shift is against the mean potential at the cores of the host's atoms beyond the dopant's neighbours. A share on an atom is that of the weight within all the atoms' spheres. Carriers count as free where over half of their orbital (or 35%, if that gives a whole number of them) lies on the host's few states nearest the edge, or nearly all on its nearest dozen, and the edge itself holds some. Two filled orbitals that share one such state evenly count as one. The plane waves reach 430 eV, with the PAW files C_GW, Si_GW and Ti_sv. Levels are from the doped cell's valence edge, and their ranges are over the k-points that were run. The dopant's own are the states with over a quarter of their weight on it, within the energies that were looked at. For these levels, an edge that isn't well defined is taken as the undoped cell's, aligned by the potential at the cores, or, in a cell with no free carriers or partly filled band, as its lowest empty level, if that is higher.", "known_error": "For 11 isovalent dopants in tetrahedral hosts and In₂O₃, HSE06's change of gap, with the lattice free, always had the measured sign, and a median error of 0.02 eV, or 18% (15 to 34% in the meta-GGAs). It missed our check on the differences between one host's dopants. In our tests on F in ZnO and Al in Si, a cutoff of 620 eV with finer grids moved the meta-GGAs' change of gap, Fermi level and mass by at most 1%. For Al in 54 atoms of Si, a finer k-mesh moved HSE06's by 3%, 1% and under 1%. The array's shape matters. For 147 dopants in two shapes of cell, scaled to one concentration, r²SCAN's change of gap differed by a median of 0.012 eV (28% of it), and for one in ten by over 0.04 eV, or more than its own size.", "HSE06, a screened hybrid": {"k_mesh": "3×3×3, through Γ", "spin": "It was run without spin.", "outcome": "It gives no free carriers.", "undoped_gap_eV": 2.223, "conduction_edge": {"note": "It isn't well defined, since the dopant spreads its weight over levels that lie well apart.", "split_between": [{"shift_eV": -3.453, "weight_percent": 7}, {"shift_eV": -1.004, "weight_percent": 28}, {"shift_eV": 0.389, "weight_percent": 49}]}, "valence_edge": {"note": "It isn't well defined, since the dopant spreads its weight over levels that lie well apart.", "split_between": [{"shift_eV": -0.531, "weight_percent": 38}, {"shift_eV": -0.477, "weight_percent": 22}, {"shift_eV": 1.211, "weight_percent": 24}]}, "gap_between_the_cell's_filled_and_empty_bands_at_the_k_points_run_eV": 0.55, "impurity_bands_in_the_gap": [{"range_at_its_few_k_points_eV": [0.91, 1.42], "on_the_dopant_percent": 45, "on_its_neighbours_percent": 23, "can_hold_electrons": 4}, {"range_at_its_few_k_points_eV": [1.23, 2.06], "on_the_dopant_percent": 45, "on_its_neighbours_percent": 24, "can_hold_electrons": 2}], "dopant's_own_levels": [{"shell": "d", "lies": "in the gap", "mean_eV": 1.16, "range_eV": [0.91, 1.49], "filled_percent": 100, "on_the_dopant_percent": 45}, {"shell": "d", "lies": "in the gap", "mean_eV": 1.95, "range_eV": [1.86, 2.06], "filled_percent": 100, "on_the_dopant_percent": 47}, {"shell": "d", "lies": "in the conduction band", "mean_eV": 3.45, "range_eV": [3.02, 3.76], "filled_percent": 0, "on_the_dopant_percent": 40}, {"shell": "d", "lies": "in the conduction band", "mean_eV": 4.47, "range_eV": [4.05, 4.97], "filled_percent": 0, "on_the_dopant_percent": 42}], "energies_looked_at_eV": [-1.5, 6.1], "notes": ["Its k-mesh is too coarse to give a wide band's mean level or filling, and may part one such band into several entries."]}, "r²SCAN, a meta-GGA": {"k_mesh": "6×6×6, shifted off Γ", "spin": "It was run without spin.", "outcome": "It gives no free carriers.", "undoped_gap_eV": 1.72, "conduction_edge": {"note": "It isn't well defined, since the dopant spreads its weight over levels that lie well apart.", "split_between": [{"shift_eV": -2.91, "weight_percent": 7}, {"shift_eV": -0.648, "weight_percent": 35}, {"shift_eV": 0.438, "weight_percent": 42}]}, "valence_edge": {"note": "It isn't well defined, since the dopant spreads its weight over levels that lie well apart.", "split_between": [{"shift_eV": -0.509, "weight_percent": 38}, {"shift_eV": -0.468, "weight_percent": 22}, {"shift_eV": 1.081, "weight_percent": 22}]}, "gap_between_the_cell's_filled_and_empty_bands_at_the_k_points_run_eV": 0.208, "impurity_bands_in_the_gap": [{"mean_eV": 1.06, "range_eV": [0.8, 1.38], "filled_percent": 100, "on_the_dopant_percent": 45, "on_its_neighbours_percent": 23, "can_hold_electrons": 4}, {"mean_eV": 1.69, "range_eV": [1.09, 1.95], "filled_percent": 100, "on_the_dopant_percent": 46, "on_its_neighbours_percent": 23, "can_hold_electrons": 2}], "dopant's_own_levels": [{"shell": "d", "lies": "in the gap", "mean_eV": 1.28, "range_eV": [0.8, 1.95], "filled_percent": 100, "on_the_dopant_percent": 46}, {"shell": "d", "lies": "in the conduction band", "mean_eV": 3.63, "range_eV": [2.33, 6.31], "filled_percent": 0, "on_the_dopant_percent": 42}], "energies_looked_at_eV": [-1.5, 5.7]}, "TASK, a meta-GGA made for band gaps": {"k_mesh": "6×6×6, shifted off Γ", "spin": "It was run without spin.", "outcome": "It gives no free carriers.", "undoped_gap_eV": 1.99, "conduction_edge": {"note": "It isn't well defined, since the dopant spreads its weight over levels that lie well apart.", "split_between": [{"shift_eV": -0.822, "weight_percent": 33}, {"shift_eV": 0.434, "weight_percent": 45}]}, "valence_edge": {"note": "It isn't well defined, since the dopant spreads its weight over levels that lie well apart.", "split_between": [{"shift_eV": -0.536, "weight_percent": 38}, {"shift_eV": -0.483, "weight_percent": 22}, {"shift_eV": 1.178, "weight_percent": 23}]}, "gap_between_the_cell's_filled_and_empty_bands_at_the_k_points_run_eV": 0.274, "impurity_bands_in_the_gap": [{"mean_eV": 1.01, "range_eV": [0.85, 1.24], "filled_percent": 100, "on_the_dopant_percent": 44, "on_its_neighbours_percent": 24, "can_hold_electrons": 2}, {"mean_eV": 1.27, "range_eV": [1.11, 1.47], "filled_percent": 100, "on_the_dopant_percent": 47, "on_its_neighbours_percent": 21, "can_hold_electrons": 2}, {"mean_eV": 1.85, "range_eV": [1.19, 2.15], "filled_percent": 100, "on_the_dopant_percent": 46, "on_its_neighbours_percent": 23, "can_hold_electrons": 2}], "dopant's_own_levels": [{"shell": "d", "lies": "in the gap", "mean_eV": 1.38, "range_eV": [0.85, 2.15], "filled_percent": 100, "on_the_dopant_percent": 46}, {"shell": "d", "lies": "in the conduction band", "mean_eV": 4.26, "range_eV": [2.63, 7.64], "filled_percent": 0, "on_the_dopant_percent": 41}], "energies_looked_at_eV": [-1.4, 5.9]}, "LAK, a meta-GGA made for gaps and bonding": {"k_mesh": "6×6×6, shifted off Γ", "spin": "It was run without spin.", "outcome": "It gives no free carriers.", "undoped_gap_eV": 2.134, "conduction_edge": {"note": "It isn't well defined, since the dopant spreads its weight over levels that lie well apart.", "split_between": [{"shift_eV": -0.937, "weight_percent": 31}, {"shift_eV": 0.335, "weight_percent": 47}]}, "valence_edge": {"note": "It isn't well defined, since the dopant spreads its weight over levels that lie well apart.", "split_between": [{"shift_eV": -0.496, "weight_percent": 39}, {"shift_eV": -0.451, "weight_percent": 22}, {"shift_eV": 1.207, "weight_percent": 22}]}, "gap_between_the_cell's_filled_and_empty_bands_at_the_k_points_run_eV": 0.358, "impurity_bands_in_the_gap": [{"mean_eV": 1.14, "range_eV": [0.88, 1.45], "filled_percent": 100, "on_the_dopant_percent": 45, "on_its_neighbours_percent": 23, "can_hold_electrons": 4}, {"mean_eV": 1.83, "range_eV": [1.22, 2.11], "filled_percent": 100, "on_the_dopant_percent": 46, "on_its_neighbours_percent": 24, "can_hold_electrons": 2}], "dopant's_own_levels": [{"shell": "d", "lies": "in the gap", "mean_eV": 1.38, "range_eV": [0.88, 2.11], "filled_percent": 100, "on_the_dopant_percent": 46}, {"shell": "d", "lies": "in the conduction band", "mean_eV": 3.92, "range_eV": [2.64, 6.65], "filled_percent": 0, "on_the_dopant_percent": 42}], "energies_looked_at_eV": [-1.5, 6.0]}, "agreement": "The methods agree on the number of free carriers."}, "run_times": ["PBEsol relaxation of a doped cell in VASP, 6 runs (64 atoms): 280 to 528 s each on 8 vCPUs (AMD EPYC, Intel Xeon).", "r²SCAN relaxation of a doped cell in VASP, 2 runs (64 atoms): 475 to 1,120 s each on 16 vCPUs (AMD EPYC, Intel Xeon).", "r²SCAN relaxation of a doped cell in VASP, 2 runs (32 to 64 atoms): 375 to 594 s each on 8 vCPUs (AMD EPYC).", "r²SCAN stress of the doped cell in VASP (32 atoms): 754 s on 8 vCPUs (AMD EPYC).", "r²SCAN stress of the undoped cell in VASP (32 atoms): 257 s on 8 vCPUs (AMD EPYC).", "r²SCAN bands of the doped cell in VASP (32 atoms): 526 s on 8 vCPUs (AMD EPYC).", "r²SCAN bands of the undoped cell in VASP (32 atoms): 164 s on 16 vCPUs (AMD EPYC).", "TASK bands of the doped cell in VASP (32 atoms): 249 s on 8 vCPUs (AMD EPYC).", "TASK bands of the undoped cell in VASP (32 atoms): 177 s on 16 vCPUs (AMD EPYC).", "LAK bands of the doped cell in VASP (32 atoms): 535 s on 8 vCPUs (AMD EPYC).", "LAK bands of the undoped cell in VASP (32 atoms): 144 s on 16 vCPUs (AMD EPYC).", "HSE06 bands of the doped cell in VASP (32 atoms): 580 s on 32 vCPUs (AMD EPYC).", "HSE06 bands of the undoped cell in VASP (32 atoms): 540 s on 32 vCPUs (Intel Xeon)."]}